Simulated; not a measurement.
{"formula": "VFe4Pd5", "space_group": "P4/mmm", "property": "Bader charges", "method": {"name": "r²SCAN, with Bader's analysis of the density", "program": "our DFT code", "known_error": "In our tests on over 100 crystals, our DFT code's and VASP's mean charges of an element differed by 0.01 e in the median, and by about 0.3 e at most, in perchlorates, where our DFT code's match a calculation with all the electrons."}, "notes": ["Sites are numbered by element in the order of the structure's list, and are given only where an element's atoms differ by 0.05 e or more.", "A Bader charge is not an oxidation state: in a salt it's usually smaller, and in an alloy it also counts how the atoms share the space.", "Our own script averages the atoms' charges, and gives any maximum of the density on a bond between two like atoms of a non-metal or metalloid to those atoms.", "Electrons between the atoms, as in an electride, count as an atom's unless the density has a maximum there.", "The remaining notes are on the crystal's structure and ground state.", "r²SCAN puts the magnetic metals Cr, Fe and Co too low in energy beside many of their compounds, so one that has been made can seem unstable, most of all where that element is among its competing phases.", "r²SCAN can give a metal moments that are too large, or that the real one lacks, and can choose the wrong order."], "caution": "The crystal's structure or ground state is in some doubt; see the notes after the results.", "structure": {"cell": {"a": 2.698, "c": 18.863}, "sites": [["V", "1a", 0, 0, 0], ["Fe", "2g", 0, 0, 0.2019], ["Fe", "2g", 0, 0, 0.4006], ["Pd", "1d", 0.5, 0.5, 0.5], ["Pd", "2h", 0.5, 0.5, 0.1003], ["Pd", "2h", 0.5, 0.5, 0.3012]], "relaxed_in": "r²SCAN", "starting_structure": "a calculated one from the Alexandria database"}, "values": {"mean_charges_e": {"V": 0.98, "Fe": 0.56, "Pd": -0.64}, "charges_of_unlike_sites_e": {"Pd1": -0.57, "Pd2": -0.75, "Pd3": -0.57}, "mean_basin_volumes_Å3": {"V": 10.5, "Fe": 11.2, "Pd": 16.4}}, "ground_state": {"method": "r²SCAN", "program": "our DFT code", "energy_above_hull_meV_per_atom": 57, "magnetic_order": "antiferromagnetic", "kind_of_order_is_decided_in_this_method": false}, "notes_on_the_results": {"notes": ["The remaining notes are on the crystal's structure and ground state.", "The magnetic order is undecided, since the lowest states are too close to rank with confidence."]}, "run_times": {"this_property": ["Our DFT code, r²SCAN single point with Bader charges (20 atoms, 338 k-points, spin-polarised): 2.3 min on 16 vCPUs (Intel Xeon)."]}}